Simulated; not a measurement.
{"material": "amorphous InGaZnO₄", "defect": "W in place of Ga", "method": "These results are calculated by density functional theory, in the hybrid HSE06 unless a key names another functional. The film is modelled by 6 periodic cells, with no surface, which were chosen from 8 for a low energy and a wide gap. First the learned potential PET-MAD-S 1.6 quenched them from the melt at about 60 K/ps, with springs to keep hot anions from pairing. r²SCAN then aged each by keeping whichever of over 100 local disturbances lowered it, and r²SCAN+rVV10 relaxed it to zero stress. Plain r²SCAN then relaxed its atoms once more. Each site is a random Ga atom of a cell. The film only relaxes about the defect, and isn't melted or annealed with it, so an impurity that was there during growth may be bonded otherwise. Our plane-wave PAW DFT code relaxed each charge at fixed volume and spin, first in r²SCAN (500 eV) from distorted starts and from the neighbouring charges' structures, and then in HSE06 (450 eV) from the best of those, at the k-point (¼, ¼, ¼), with Γ too for the band edges. Spin–orbit coupling and zero-point motion are left out. Charged cells have Kumagai and Oba's correction, and vertical levels that of Gake et al., both in our own code, with the film's dielectric constants from perturbation theory in r²SCAN, at Γ in one to three of its cells.", "known_error": "In our tests, mostly on vacancies, H and main-group guests in oxides and nitrides, a site's thermodynamic level in HSE06 moved by 0.05 eV in VASP at the same structures (root mean square), by 0.2 in a cell four times as large, and by 0.2 with 60% more starts, which moved a mean of six sites by 0.1. Most hardly moved, and a few by 1 eV or more. Those starts moved HSE06's vertical levels by 0.4 eV, and formation energies in both HSE06 and r²SCAN by 0.2, apart from two sites in Si₃N₄. Where we compared them, HSE06's gaps of such cells lay from about 1.5 eV under measured ones (SiO₂ and AlN) to about 1 over (Nb₂O₅), so whether a level near an edge is in a real film's gap isn't settled.", "check_against_measurements": "In HSE06, eleven vertical levels in amorphous oxides were 0.9 eV from measured absorption, photoemission and detrapping energies (root mean square), which misses our bar of 0.6, though an absorption also has the attraction that these leave out. The error in a change was 1.2 eV, against 2.1 for predicting none. HSE06's thermodynamic levels in two silicate glasses failed against redox potentials in melts: under 80% of pairs were in order, and changes were worse than predicting none. A melt compensates each charge and these cells don't, and the errors follow the defect's charge, by about 1 eV for each unit.", "definitions": "A level is the Fermi level at which two relaxed charges are equal in energy, whatever barrier lies between them. A vertical level keeps the atoms of its first charge, and has no attraction between electron and hole. Each method's edges are its own highest filled and lowest empty levels of the same cell with nothing added. They can be tail states, and they and the film's own traps can lie on the miscoordinated atoms that a fast quench leaves. U is the level at which a charge gains an electron less that at which it loses one. It is given only at sites where every carrier is on or beside the defect, and the spin on the W changes in both steps with no bond between anions made or broken, so its mean needn't be the difference of the mean levels. A carrier counts as spread if under about half of it lies in a sphere of 15 atoms' volume. So small a cell can't hold a shallow, hydrogen-like state. A state with no unpaired electron is spin-restricted. Each method has its own state of each charge, which is the lowest that it found, except that one with a spread carrier has to be 0.7 eV lower to count, and one with a carrier trapped elsewhere 0.5 eV. Charges that weren't tried can be lower, as the film itself can trap further carriers. A bond is any contact within 0.45 Å of the covalent radii's sum that no third atom bridges at over 80°. Formation energies have the Fermi level at the method's own valence edge, and exchange atoms with bcc W and α-Ga. They leave out what the glass itself gained, where undoing the defect shows a gain. If the W held all the change, its formal valence would be the charge plus 3. An atom's spin or share is that in its Voronoi cell.", "charges_tried": ["+3", "+2", "+1", "0", "−1"], "site": "4 of 6", "place_angstrom": [9.52, 4.23, 11.1], "bonds_of_the_Ga_that_was_there_in_r2scan": "O at 1.80, O at 1.83, O at 1.84, O at 1.89 Å", "the_host_cells_atoms_by_number_of_bonds_in_r2scan": {"Ga": {"4": 9, "5": 5, "6": 1}, "In": {"5": 5, "6": 10}, "O": {"3": 24, "4": 36}, "Zn": {"4": 11, "5": 4}}, "structure_before_relaxing_made_from_the_r2scan_host": {"lattice_angstrom": [[10.903, -0.011, -0.027], [-0.012, 10.698, -0.102], [-0.027, -0.1, 10.955]], "positions_angstrom": {"Ga1": [5.69, 5.49, 4.15], "Ga2": [9.83, 1.01, 4.79], "Ga3": [4.11, -0.54, 3.29], "Ga4": [3.78, 9.61, 0.17], "Ga5": [2.34, 6.7, 9.95], "Ga6": [9.78, 8.36, 5.24], "Ga7": [8.16, 7.44, -0.08], "Ga8": [10.02, 4.22, 5.88], "Ga9": [1.46, 1.82, 6.13], "Ga10": [1.55, 4.39, 7.52], "Ga11": [-0.01, 6.71, 0.47], "Ga12": [7.14, 2.9, 5.71], "Ga13": [5.01, 8.21, 5.47], "Ga14": [5.27, 1.11, 8.09], "In15": [8.59, 1.51, 8.51], "In16": [2.72, 9.09, 8.07], "In17": [6.26, 4.55, 12.26], "In18": [7.21, 10.22, 10.59], "In19": [3.75, 6.66, 1.92], "In20": [1.58, 0.93, 1.96], "In21": [7.14, 10.53, 5.3], "In22": [9.68, 1.56, 0.81], "In23": [7.26, 4.57, 8.95], "In24": [11.16, 9.44, 10.3], "In25": [0.88, 8.36, 2.6], "In26": [9.12, 5.59, 3.28], "In27": [4.13, 5.8, 7.1], "In28": [4.2, 4.17, -1.23], "In29": [3.87, 2.98, 3.33], "O30": [9.85, 7.59, 10.16], "O31": [3.21, 2.49, 10.66], "O32": [10.76, 5.06, 7.33], "O33": [8.02, 0.63, 1.49], "O34": [9.54, 3.87, 1.92], "O35": [7.96, 1.67, 4.49], "O36": [6.08, 3.6, 10.45], "O37": [9.01, 0.54, 6.68], "O38": [3.69, 0.23, 8.37], "O39": [5.23, 7.38, 3.78], "O40": [9.3, 10.7, 9.89], "O41": [10.69, 9.85, 1.39], "O42": [1.63, 2.57, 7.81], "O43": [3.7, 7.79, 6.78], "O44": [4.45, 4.93, 2.85], "O45": [3.91, 9.66, 4.97], "O46": [2.21, 10.51, 0.02], "O47": [7.72, 8.63, 1.25], "O48": [5.56, 3.63, 4.93], "O49": [2.52, 4.99, 6.0], "O50": [9.61, 8.48, 7.1], "O51": [2.04, 9.99, 3.12], "O52": [8.32, 4.37, 5.25], "O53": [5.74, 2.71, 2.07], "O54": [2.07, 6.73, 3.03], "O55": [0.3, 5.04, -0.19], "O56": [-0.04, 4.95, 4.36], "O57": [3.71, 8.11, 9.82], "O58": [3.05, 5.4, 11.16], "O59": [10.59, 1.43, 3.07], "O60": [8.25, 6.23, 7.98], "O61": [0.65, 8.06, 4.85], "O62": [8.11, 5.48, 10.88], "O63": [6.79, 0.59, 8.94], "O64": [1.24, 7.59, 8.7], "O65": [5.65, 6.68, 0.85], "O66": [0.68, 2.01, 0.3], "O67": [3.73, 1.06, 2.41], "O68": [1.96, 3.17, 2.44], "O69": [5.79, 6.15, 5.9], "O70": [6.55, 8.85, 6.33], "O71": [7.79, 3.18, 7.49], "O72": [5.41, 5.67, 8.77], "O73": [10.7, 2.55, 5.58], "O74": [2.7, 5.26, 8.66], "O75": [1.02, 10.36, 8.58], "O76": [4.71, 2.93, 8.02], "O77": [8.9, 2.84, 10.13], "O78": [7.13, 5.43, 2.98], "O79": [0.73, 0.15, 5.84], "O80": [7.06, 8.27, 9.62], "O81": [9.15, 9.87, 4.26], "O82": [2.93, 2.13, 5.09], "O83": [6.08, 10.27, 3.39], "O84": [8.66, 7.05, 4.75], "O85": [10.09, 7.01, 2.05], "O86": [5.94, 1.32, 6.31], "O87": [4.17, 8.82, 1.79], "O88": [1.47, 7.77, 0.44], "O89": [5.23, 10.69, 0.02], "Zn90": [7.69, 8.19, 7.76], "Zn91": [10.29, 6.86, 8.16], "Zn92": [1.55, 6.1, 4.72], "Zn93": [0.2, 3.35, 3.21], "Zn94": [1.78, 3.77, 0.58], "Zn95": [10.51, 10.23, 7.29], "Zn96": [5.43, 7.18, 9.97], "Zn97": [4.33, 2.7, 6.2], "Zn98": [8.96, 9.74, 2.29], "Zn99": [1.98, 9.57, 5.04], "Zn100": [7.74, 6.07, 6.13], "Zn101": [6.83, 1.35, 2.84], "Zn102": [2.18, 1.23, 9.48], "Zn103": [4.72, 1.74, 0.7], "Zn104": [6.16, 8.3, 2.34], "W105": [9.52, 4.23, 11.1]}}, "gap_in_hse06_ev": 2.78, "gap_in_r2scan_ev": 1.63, "levels": [{"charges": "+3/+2", "above_valence_edge_in_hse06_ev": 2.51, "below_conduction_edge_in_hse06_ev": 0.28, "above_valence_edge_in_r2scan_ev": 1.75}, {"charges": "+2/+1", "above_valence_edge_in_hse06_ev": 2.6, "below_conduction_edge_in_hse06_ev": 0.19, "above_valence_edge_in_r2scan_ev": 1.65}, {"charges": "+1/0", "above_valence_edge_in_hse06_ev": 3.28, "below_conduction_edge_in_hse06_ev": -0.5, "above_valence_edge_in_r2scan_ev": 2.5, "notes_on_hse06": ["Here it lies above the conduction edge, so charge 0 is at best metastable."]}, {"charges": "0/−1", "above_valence_edge_in_hse06_ev": 3.91, "below_conduction_edge_in_hse06_ev": -1.13, "above_valence_edge_in_r2scan_ev": 2.52, "notes_on_hse06": ["Here it lies above the conduction edge, so charge −1 is at best metastable."]}], "vertical_levels": [{"from_charge": "+2", "to_charge": "+3", "above_valence_edge_in_hse06_ev": 0.97, "below_conduction_edge_in_hse06_ev": 1.82}, {"from_charge": "+1", "to_charge": "+2", "above_valence_edge_in_hse06_ev": 0.79, "below_conduction_edge_in_hse06_ev": 1.99}, {"from_charge": "0", "to_charge": "+1", "above_valence_edge_in_hse06_ev": 2.28, "below_conduction_edge_in_hse06_ev": 0.51}, {"from_charge": "−1", "to_charge": "0", "above_valence_edge_in_hse06_ev": 2.79, "below_conduction_edge_in_hse06_ev": 0.0, "notes_on_hse06": ["Here it lies within the conduction band."]}], "u_by_charge_in_hse06_ev": {"+2": 0.09, "+1": 0.68, "0": 0.63}, "states_in_hse06": [{"charge": "+3", "unpaired_electrons": 0, "lowest_of_the_charges_tried_at_fermi_levels": "below 2.51 eV", "formation_energy_in_r2scan_ev": -4.57, "correction_included_in_hse06_ev": 1.42, "bonds_of_the_added_W": "O at 1.79, O at 1.81, O at 1.82, O at 1.86, O at 2.00 Å", "unpaired_electrons_tried_in_either_method": [0], "starts": {"HSE06": 1, "r²SCAN": 7}, "largest_force_ev_per_angstrom": 0.043, "relaxed_positions_of_atoms_that_moved_over_0.15_angstrom": {"Ga7": [7.81, 7.35, -0.04], "Ga11": [-0.42, 6.79, 0.49], "In19": [3.87, 6.76, 2.02], "In20": [1.69, 0.92, 2.08], "In22": [9.72, 0.94, 1.09], "In25": [1.01, 8.25, 2.57], "O30": [9.6, 7.7, 10.15], "O33": [7.75, 0.98, 1.17], "O46": [2.08, 10.65, 0.11], "O55": [0.4, 5.11, 0.02], "O57": [3.57, 8.15, 9.88], "O58": [3.22, 5.57, 11.23], "O62": [8.7, 5.51, 11.13], "O65": [6.08, 6.64, 0.57], "O66": [0.03, 2.52, 0.32], "O77": [8.82, 3.2, 9.85], "O80": [6.92, 8.32, 9.59], "O85": [10.03, 7.17, 2.22], "O88": [1.23, 7.71, 0.46], "O89": [5.1, 10.77, -0.12], "Zn93": [0.3, 3.29, 3.43], "Zn94": [2.18, 4.09, 0.82], "Zn96": [5.29, 7.2, 9.82], "Zn98": [9.12, 9.06, 2.45], "Zn102": [2.32, 1.27, 9.29], "Zn104": [6.22, 8.5, 2.42], "W105": [9.82, 3.86, 11.2]}}, {"charge": "+2", "unpaired_electrons": 1, "carriers": "on or beside the defect", "lowest_of_the_charges_tried_at_fermi_levels": "above 2.51 eV and below 2.60 eV", "formation_energy_in_r2scan_ev": -2.82, "correction_included_in_hse06_ev": 0.78, "bonds_of_the_added_W": "O at 1.78, O at 1.83, O at 1.91, O at 1.94, O at 2.11 Å", "atoms_with_most_spin": [{"atom": "W105", "spin": 0.69}], "unpaired_electrons_tried_in_either_method": [1], "starts": {"HSE06": 1, "r²SCAN": 9}, "largest_force_ev_per_angstrom": 0.024, "relaxed_positions_of_atoms_that_moved_over_0.15_angstrom": {"Ga11": [-0.16, 6.79, 0.52], "In20": [1.75, 0.93, 2.12], "In22": [9.87, 1.09, 0.94], "In26": [9.08, 5.71, 3.38], "O34": [9.33, 3.94, 1.99], "O46": [2.12, 10.65, 0.14], "O55": [0.32, 5.12, -0.07], "O66": [0.15, 2.66, 0.3], "O73": [10.76, 2.58, 5.43], "O77": [8.78, 3.11, 9.82], "Zn93": [0.34, 3.31, 3.4], "Zn94": [1.94, 3.88, 0.65], "Zn98": [8.9, 9.52, 2.34], "Zn102": [2.35, 1.27, 9.26], "W105": [9.66, 3.93, 11.2]}}, {"charge": "+1", "unpaired_electrons": 0, "carriers": "on or beside the defect", "lowest_of_the_charges_tried_at_fermi_levels": "above 2.60 eV", "formation_energy_in_r2scan_ev": -1.17, "correction_included_in_hse06_ev": 0.26, "bonds_of_the_added_W": "O at 1.76, O at 1.80, O at 1.88, O at 1.97, O at 2.24, In at 2.77 Å", "other_minima": [{"uncorrected_energy_over_this_in_hse06_ev": 0.19, "unpaired_electrons": 0}, {"uncorrected_energy_over_this_in_hse06_ev": 0.45, "unpaired_electrons": 2, "carriers": "some away from the defect"}], "unpaired_electrons_tried_in_either_method": [0, 2], "starts": {"HSE06": 3, "r²SCAN": 12}, "largest_force_ev_per_angstrom": 0.016, "relaxed_positions_of_atoms_that_moved_over_0.15_angstrom": {"Ga5": [2.05, 6.62, 10.09], "Ga7": [7.75, 7.31, -0.03], "Ga11": [-0.43, 7.05, 0.49], "In15": [8.46, 1.52, 8.43], "In19": [3.94, 6.7, 1.96], "In20": [1.56, 0.88, 2.1], "In22": [9.61, 1.52, 0.98], "In23": [7.39, 4.66, 8.92], "In24": [11.04, 9.58, 10.29], "In25": [1.08, 8.21, 2.64], "In26": [9.19, 5.79, 3.3], "In28": [4.34, 4.14, -1.33], "O30": [9.54, 7.92, 10.18], "O33": [7.94, 0.49, 1.51], "O34": [10.06, 4.48, 1.78], "O36": [6.23, 3.64, 10.37], "O40": [9.24, 10.91, 9.82], "O41": [10.65, 10.32, 1.28], "O44": [4.58, 4.88, 2.73], "O46": [2.17, 10.76, 0.08], "O54": [2.25, 6.62, 3.1], "O55": [0.32, 5.64, -0.37], "O57": [3.53, 8.12, 9.94], "O58": [3.11, 5.54, 11.25], "O59": [10.66, 1.61, 3.15], "O62": [8.44, 5.46, 10.9], "O65": [5.92, 6.61, 0.62], "O66": [0.7, 3.2, -0.45], "O68": [2.0, 3.06, 2.34], "O71": [7.62, 3.16, 7.45], "O76": [4.62, 2.8, 7.99], "O77": [9.02, 3.26, 9.63], "O78": [7.25, 5.29, 2.95], "O80": [6.88, 8.28, 9.59], "O85": [10.05, 7.42, 2.21], "O88": [1.23, 7.98, 0.49], "Zn93": [0.33, 3.49, 3.25], "Zn94": [2.24, 3.94, 0.67], "Zn96": [5.22, 7.21, 9.84], "Zn98": [9.07, 9.59, 2.26], "Zn102": [2.36, 1.28, 9.3], "Zn104": [6.24, 8.52, 2.47], "W105": [10.09, 3.94, 10.91]}}, {"charge": "0", "unpaired_electrons": 1, "carriers": "on or beside the defect", "formation_energy_in_r2scan_ev": 1.32, "bonds_of_the_added_W": "O at 1.82, O at 1.85, O at 1.91, O at 2.02, O at 2.37, In at 2.71 Å", "atoms_with_most_spin": [{"atom": "W105", "spin": 0.74}, {"atom": "O66", "spin": 0.13, "from_the_added_atom_angstrom": 1.8, "bonds": "W at 1.85, Zn at 1.96 Å"}], "other_minima": [{"uncorrected_energy_over_this_in_hse06_ev": 0.71, "unpaired_electrons": 3, "carriers": "some away from the defect"}], "unpaired_electrons_tried_in_either_method": [1, 3], "starts": {"HSE06": 3, "r²SCAN": 16}, "largest_force_ev_per_angstrom": 0.026, "relaxed_positions_of_atoms_that_moved_over_0.15_angstrom": {"Ga5": [2.02, 6.59, 10.06], "Ga7": [7.76, 7.32, -0.04], "Ga11": [-0.42, 6.96, 0.47], "In15": [8.45, 1.55, 8.44], "In17": [6.49, 4.47, 12.17], "In19": [3.95, 6.67, 1.93], "In22": [9.51, 1.57, 1.04], "In23": [7.42, 4.65, 8.93], "In24": [11.0, 9.58, 10.31], "In25": [1.09, 8.22, 2.6], "In26": [9.22, 5.8, 3.28], "In28": [4.36, 4.15, -1.31], "O30": [9.53, 7.88, 10.2], "O31": [3.4, 2.51, 10.64], "O33": [7.91, 0.42, 1.55], "O34": [10.2, 4.59, 1.77], "O36": [6.25, 3.6, 10.35], "O40": [9.19, 10.88, 9.81], "O41": [10.63, 10.36, 1.29], "O44": [4.58, 4.88, 2.76], "O46": [2.17, 10.74, 0.09], "O54": [2.26, 6.64, 3.09], "O55": [0.33, 5.61, -0.51], "O57": [3.52, 8.13, 9.94], "O59": [10.65, 1.64, 3.16], "O62": [8.32, 5.46, 10.93], "O65": [5.85, 6.61, 0.65], "O66": [0.74, 2.98, -0.24], "O68": [2.03, 3.06, 2.37], "O71": [7.53, 3.16, 7.45], "O76": [4.59, 2.83, 7.98], "O77": [9.16, 3.34, 9.45], "O78": [7.27, 5.29, 2.95], "O80": [6.88, 8.28, 9.58], "O85": [10.06, 7.43, 2.18], "O88": [1.21, 7.96, 0.46], "Zn93": [0.35, 3.52, 3.21], "Zn94": [2.21, 3.91, 0.64], "Zn96": [5.21, 7.21, 9.85], "Zn98": [9.06, 9.56, 2.25], "Zn102": [2.29, 1.31, 9.37], "Zn104": [6.21, 8.52, 2.47], "W105": [10.09, 3.88, 10.91]}}, {"charge": "−1", "unpaired_electrons": 2, "carriers": "on or beside the defect", "formation_energy_in_r2scan_ev": 3.84, "correction_included_in_hse06_ev": -0.02, "bonds_of_the_added_W": "O at 1.85, O at 1.90, O at 2.02, O at 2.12, O at 2.61, In at 2.69 Å", "atoms_with_most_spin": [{"atom": "W105", "spin": 1.45}, {"atom": "O66", "spin": 0.15, "from_the_added_atom_angstrom": 1.8, "bonds": "W at 1.85, Zn at 1.94 Å"}, {"atom": "O77", "spin": 0.13, "from_the_added_atom_angstrom": 1.9, "bonds": "W at 1.90, In at 2.10, In at 2.16 Å"}], "other_minima": [{"uncorrected_energy_over_this_in_hse06_ev": -0.41, "unpaired_electrons": 0, "carriers": "some trapped elsewhere in the film"}, {"uncorrected_energy_over_this_in_hse06_ev": -0.22, "unpaired_electrons": 2, "carriers": "some away from the defect"}, {"uncorrected_energy_over_this_in_hse06_ev": -0.07, "unpaired_electrons": 0, "carriers": "some spread over the cell"}], "unpaired_electrons_tried_in_either_method": [0, 2, 4], "starts": {"HSE06": 5, "r²SCAN": 19}, "largest_force_ev_per_angstrom": 0.055, "relaxed_positions_of_atoms_that_moved_over_0.15_angstrom": {"Ga5": [1.99, 6.55, 10.02], "Ga7": [7.94, 7.39, -0.12], "Ga11": [-0.32, 6.74, 0.6], "In15": [8.44, 1.58, 8.45], "In17": [6.47, 4.53, 12.15], "In22": [9.55, 1.55, 0.98], "In23": [7.42, 4.63, 8.95], "In25": [1.07, 8.26, 2.65], "In26": [9.21, 5.88, 3.25], "In28": [4.34, 4.16, -1.32], "O30": [9.65, 7.8, 10.31], "O31": [3.44, 2.47, 10.62], "O32": [10.86, 5.15, 7.18], "O33": [7.95, 0.43, 1.55], "O34": [10.37, 5.0, 1.56], "O40": [9.19, 10.81, 9.79], "O41": [10.66, 10.34, 1.29], "O46": [2.18, 10.68, 0.13], "O54": [2.2, 6.64, 3.11], "O55": [0.27, 5.66, -0.84], "O57": [3.57, 8.14, 9.96], "O59": [10.64, 1.65, 3.17], "O66": [0.85, 2.96, -0.42], "O68": [2.02, 3.03, 2.34], "O71": [7.4, 3.14, 7.44], "O76": [4.55, 2.87, 7.96], "O77": [9.14, 3.37, 9.3], "O78": [7.28, 5.3, 2.97], "O85": [10.02, 7.57, 2.24], "O86": [5.83, 1.23, 6.23], "O88": [1.25, 7.82, 0.54], "Zn91": [10.3, 6.78, 8.34], "Zn93": [0.31, 3.54, 3.07], "Zn94": [2.24, 3.83, 0.61], "Zn96": [5.26, 7.2, 9.93], "Zn98": [9.06, 9.52, 2.25], "Zn102": [2.23, 1.34, 9.37], "W105": [10.18, 3.81, 10.83]}}]}